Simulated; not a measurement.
{"fragment": "Al(N(CH3)3)", "formula": "AlC3H9N", "face": "RhAl(110)", "about": "Part of a network of reactions for the thermal atomic layer deposition of RhAl on itself. The slab was cut from the crystal at rev-vdW-DF2's lattice (a = 2.990 Å), and is 6.4 Å thick, with its lowest 50% of atoms held and Al and Rh outermost. In rev-vdW-DF2 it had the lowest surface energy of 8 endings of 5 low-index faces that aren't polar, each in its smallest cell, at chemical potentials midway between those of the film's equilibria with its two neighbouring solids. In rev-vdW-DF2's tests of this slab with Cl, CO and an adatom, a finer k-mesh than the energies' moved an energy of adsorption by up to 0.04 eV (2.3%), a wider cell (where the site was the same) by 0.009 eV (0.5%), and more held layers by 0.06 eV (3.7%), where the percentages are of those energies' mean size.", "method": "Plane-wave PAW DFT. rev-vdW-DF2 made the structures and vibrations, from starts that learned potentials proposed, and r²SCAN+rVV10, optB88-vdW and RPBE are single points on those structures. optB88-vdW is close kin to rev-vdW-DF2, so their agreement shows little, and RPBE has no dispersion, so it binds large fragments too weakly. A star marks what is adsorbed. Each fragment is alone in its cell on a clean face, where a film that grows is crowded and rough. Energies are electronic, with no zero-point energy unless they say so. The slab is Al32Rh32, with its lowest 32 atoms held, in a cell of 1.01 nm² by 25 Å, with a dipole correction. Its k-mesh is 2×2 shifted for structures and 3×3 for energies, which are extrapolated from a Gaussian smearing of 0.2 eV. Each energy had a search for lower electronic states. rev-vdW-DF2's also tested for a magnet, and the other methods have spin only where it found one. Free molecules and solids were relaxed in rev-vdW-DF2 too, in cells and meshes of their own, and each method has one cutoff for them and the slab. Atoms count as bonded within 1.22 times the sum of their covalent radii plus 0.1 Å, and hollows of different stacking aren't told apart. Wavenumbers are with the slab held still, so by the reduced mass the stretch of a bond to one of its atoms is too low, by up to about half where that atom is much the lighter.", "search": "The learned potential PET-MAD relaxed 112 starts, which were made by docking it at random sites. It then tried 96 changes to the lowest. Another learned potential relaxed 144 more starts. DFT relaxed 4 of the proposed structures.", "known_errors": ["Against 9 binding energies of H, O and small molecules on Ru, Rh and Ir, derived from measurements, the mean absolute error was 0.33 eV (29% of the mean size) in rev-vdW-DF2, 0.49 (43%) in r²SCAN+rVV10, 0.33 (29%) in optB88-vdW and 0.29 (25%) in RPBE. In rev-vdW-DF2, all of them were too strong. RPBE's error is mostly that of NH₃ and two alkanes, which it binds too weakly or not at all. In rev-vdW-DF2, 7 differences between them of over 0.2 eV (0.61 on average) were 25% off, and 100% had the right sign. So rev-vdW-DF2 missed our pass mark (0.2 eV and 25%, with differences under 50% off and 85% right in sign). Trends between faces are barely tested. No measured case had a halogen, a precursor or a large ligand, or was on Mo or a compound.", "In all 26 whole reactions that were checked against tabulated enthalpies (of metal halides, carbonyls and RuO₄), all four methods put the way from the gaseous precursor to the film too far uphill, by a mean 1.6 to 1.9 eV a molecule (47% to 57% of the mean size). Their spread doesn't show this error, and how it's shared among the steps is unknown.", "A random 75 early fragments were searched again, about three times as hard and from another seed. In rev-vdW-DF2 that found a state over 0.1 eV lower (3% of a mean formation energy) in 6 of them, by at most 0.8 eV. The larger ones among them had had about 50 to 65 starts on PET-MAD, where later ones have 112."], "formation_energy_eV": {"reaction": "Al(solid) + 3 CH4(g) + NH3(g) → Al(N(CH3)3)* + 3 H2(g)", "rev-vdW-DF2": 0.55, "r²SCAN+rVV10": 0.66, "optB88-vdW": 0.46, "RPBE": 1.89, "range": "1.43 eV, 161% of their mean size (0.20 eV without RPBE)", "signs": "agree"}, "in_rev-vdW-DF2": {"bonded": "Al to 2 Al and 2 Rh", "bonds_to_the_slab_Å": {"Al1–Rh(s)": [2.35, 2.35], "Al1–Al(s)": [2.82, 2.83]}, "own_bonds_Å": {"Al1–N6": 2.04, "C2–N6": 1.49, "N6–C7": 1.49, "N6–C11": 1.49}, "bader_charge_e": 1.48, "bader_charges_e": {"Al1": 1.52, "C2": 0.28, "N6": -1.17, "C7": 0.26, "C11": 0.28}, "work_function_eV": {"clean": 5.05, "with_it": 2.78}, "d_band_centre_of_the_bonded_atoms_when_clean_eV": -1.61, "largest_move_of_a_slab_atom_Å": 0.13, "wavenumbers_cm-1": "41 43 53 119 139 157 221 231 267 277 278 398 406 407 520 784 975 981 1035 1078 1081 1217 1226 1228 1392 1395 1425 1429 1431 1434 1453 1454 1460 2923 2927 2932 3006 3011 3012 3028 3037 3038", "structure_Å": "Al1 0.00 0.00 1.69; C2 -0.90 -0.88 4.30; H3 -1.07 -1.84 3.79; H4 -0.73 -1.05 5.37; H5 -1.78 -0.25 4.15; N6 0.29 -0.23 3.70; C7 1.50 -1.09 3.85; H8 1.32 -2.06 3.36; H9 2.36 -0.61 3.37; H10 1.70 -1.25 4.93; C11 0.53 1.10 4.31; H12 -0.36 1.74 4.17; H13 1.39 1.58 3.82; H14 0.73 0.99 5.39; Al(s) 1.79 -1.26 -0.09; Al(s) -1.81 1.28 -0.06; Rh(s) 0.86 1.23 -0.12; Rh(s) -0.87 -1.22 -0.12"}, "run_times": ["a search for a fragment's poses with the learned potential PET-MAD (78 atoms): 360 s on 16 vCPUs (AMD EPYC).", "relaxations with a learned potential, and not DFT (78 atoms): 23 s on one shared H100.", "rev-vdW-DF2 relaxation of a slab, 5 runs (64 to 78 atoms): 21 to 223 s each on 16 vCPUs (AMD EPYC, Intel Xeon).", "rev-vdW-DF2 single point on a slab, with a search for lower electronic states, 3 runs (64 to 78 atoms): 12 to 505 s each on 16 vCPUs (AMD EPYC, Intel Xeon).", "r²SCAN+rVV10 single point on a slab, with a search for lower electronic states, 2 runs (64 to 78 atoms): 72 to 152 s each on 16 vCPUs (AMD EPYC, Intel Xeon).", "optB88-vdW single point on a slab, with a search for lower electronic states, 2 runs (64 to 78 atoms): 21 to 32 s each on 16 vCPUs (AMD EPYC).", "RPBE single point on a slab, with a search for lower electronic states, 2 runs (64 to 78 atoms): 18 to 24 s each on 16 vCPUs (AMD EPYC).", "rev-vdW-DF2 force constants of an adsorbate by finite differences in the DFT code, 3 runs (78 atoms): 290 to 880 s each on 16 vCPUs (AMD EPYC, Intel Xeon)."]}